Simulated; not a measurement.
{"step": "H in the O vacancy → the vacancy + H on a nearby anion, in a cell of charge +1", "site": "a vacancy of O", "place": "2.6 Å into the amorphous InGa₃Zn₂O₈ from interface 1, amorphous InGa₃Zn₂O₈ under amorphous Al₂O₃", "stack": "amorphous Al₂O₃ on amorphous InGa₃Zn₂O₈", "series": ["the reactions of one O vacancy (at O74, a vacancy of O) in a stack of amorphous Al₂O₃ on amorphous InGa₃Zn₂O₈, by the reagent", "the step H in the O vacancy → the vacancy + H on a nearby anion, in a cell of charge +1, at the O vacancy of amorphous InGa₃Zn₂O₈ in a stack of amorphous Al₂O₃ on amorphous InGa₃Zn₂O₈, by its depth at interface 1, amorphous InGa₃Zn₂O₈ under amorphous Al₂O₃", "H in the O vacancy → the vacancy + H on a nearby anion, in a cell of charge +1, at the vacancy that O74 leaves in a stack of amorphous Al₂O₃ on amorphous InGa₃Zn₂O₈, and in stacks made from the same glass, by the channel's share of In among In and Ga"], "model": "The clean cell has 270 atoms and is 11.0 × 11.0 Å in the plane. It repeats 14 Å of amorphous InGa₃Zn₂O₈ and 11 Å of amorphous Al₂O₃, with no vacuum. The periodic stack has 14 Å of amorphous InGa₃Zn₂O₈ and 11 Å of amorphous Al₂O₃, with two abrupt interfaces and no hydrogen. Both glasses were melted and quenched together, with walls to keep their cations from mixing, on the learned potential NEP89, and then annealed on the learned potential PET-MAD, while a restraint kept the layers from polarising along the normal. This one was chosen from 8 that r²SCAN relaxed, by their energies, gaps, built-in fields and odd coordinations. It was quenched as InGaZnO₄, and Ga then replaced half of the In, evenly in depth and on the sites with fewer neighbours. r²SCAN aged it by keeping whichever of 1022 local disturbances lowered it, and relaxed its atoms and its period at a fixed area. The glass rearranged on that replacement, with atoms moving by up to 2.2 Å, so a site may have other neighbours than in the InGaZnO₄ stack. It is one model of many possible local structures.", "method": "Plane-wave PAW DFT in our DFT code, with waves that fade out about a cutoff of 510 eV and end at 561, the one k-point (¼, ¼, ¼) and 0.01 eV of Gaussian smearing. A model of springs sketched routes for this step, with its possible partners and the sides from which they meet. A learned potential followed those, and proposed 4 routes. The meta-GGA r²SCAN took a single point at each one's top, and relaxed the ends of the lowest 3, with all atoms free in a fixed lattice. It ran a climbing-image nudged elastic band of five inner images on 1 of them. The screened hybrid HSE06 then relaxed that route's ends and band again. The values in the double range-separated hybrid HISS are single points on HSE06's structures. A charge's periodic images are removed by this study's own solution of Komsa and Pasquarello's model for layered dielectrics. A band edge is the bulk's in the same functional, lined up by the potential in its layer. Every functional's start, top and end were solved with a search for lower electronic states. This is one step at one site of one model, and another mechanism can be lower. The energies have no vibrations, tunnelling or temperature.", "known_errors": "Against 10 measured activation energies of H₂'s reaction with dangling bonds and of the H's loss, with zero-point terms, HSE06 was 0.35 eV off on average (16% of their size). That missed our marks, but beat predicting no change between like cases. The others' mean misses were: HISS 0.36 eV (17%), r²SCAN 0.39 eV (18%). At the Si and Ge of a channel, its barriers counted from H₂ in the gas were on average 0.33 eV too low (21%), and its energies to free an H atom 0.48 eV too high (18%). Some of the measured barriers count from H₂ dissolved in the oxide, which could move that first error by 0.1 eV (6%) either way. Those are all in Si, SiGe, SiC or SiO₂, and no other material's, passivant's or step's energy was checked. In 162 cases drawn at random, a wider search from another seed found a top over 0.1 eV lower in r²SCAN for 11, by up to 1.05 eV (65% of its barrier). In 124 cases, VASP's r²SCAN barrier on the same structures differed by 0.01 eV on average (0.9%).", "notes": ["In r²SCAN another route's end, with the products placed otherwise, lies 0.15 eV under this one's, so the barrier from there is that much higher.", "The two paths differ in whether Al168–O250 changes, so some of the functionals' spread may come from that."], "conventions": "The reaction energy is the end's less the start's. Each is this route's own local minimum, with the reactants or the products side by side, and their lowest form can lie well under it. Atoms keep their numbers in the clean stack, but for added ones and the site's own H, which follow those, and z runs across the layers. Each near atom is given in one periodic image, so a bond may cross the cell's edge. An IAO charge is an atom's charge in our DFT code's intrinsic atomic orbitals. This thin cell's gap is wider than the bulk's, so it can hold a carrier on atoms that it would leave in a thick layer.", "bonds_in_HSE06": {"broken": ["Ga12–H271", "Zn53–H271"], "formed": ["Ga3–O103", "Ga12–Zn53", "Zn44–Zn53", "O83–H271", "Al168–O250"]}, "barrier_eV": {"HSE06": 0.93, "HISS": 1.16, "r²SCAN": 0.9}, "reverse_barrier_eV": {"HSE06": 0.92, "HISS": 0.94, "r²SCAN": 0.8}, "reaction_energy_eV": {"HSE06": 0.01, "HISS": 0.22, "r²SCAN": 0.1}, "agreement_of_the_functionals": {"spread_of_the_barrier": "0.26 eV, or 28% of HSE06's barrier", "all_give_the_reaction_energy_one_sign": true}, "paths": {"HSE06": {"distance_along_it_angstrom": [0.0, 0.48, 0.99, 1.64, 2.23, 2.9, 3.52], "uncorrected_energy_eV": [0.0, 0.02, 0.21, 0.92, 0.31, 0.09, 0.02], "lengths_angstrom": {"Ga3–O103": [2.59, 2.32, 2.25, 2.22, 2.2, 2.22, 2.17], "Ga12–Zn53": [3.21, 3.2, 3.04, 2.78, 2.63, 2.59, 2.67], "Ga12–H271": [1.62, 1.61, 1.62, 1.84, 2.15, 2.32, 2.44], "Zn44–Zn53": [2.97, 3.0, 3.01, 3.0, 2.93, 2.71, 2.56], "Zn44–H271": [2.37, 2.46, 2.46, 2.26, 2.26, 2.43, 2.56], "Zn53–H271": [1.84, 1.77, 1.76, 1.97, 2.35, 2.7, 2.97], "O83–H271": [2.41, 2.34, 2.05, 1.36, 0.99, 0.97, 0.97], "Al168–O250": [2.67, 2.66, 2.66, 2.64, 2.51, 2.32, 2.24]}}, "r²SCAN": {"distance_along_it_angstrom": [0.0, 0.47, 1.04, 1.61, 2.18, 2.78, 3.44], "uncorrected_energy_eV": [0.0, 0.03, 0.29, 0.89, 0.38, 0.19, 0.09], "lengths_angstrom": {"Ga3–O103": [2.57, 2.34, 2.24, 2.21, 2.2, 2.22, 2.17], "Ga12–Zn53": [3.17, 3.14, 2.95, 2.74, 2.59, 2.56, 2.64], "Ga12–H271": [1.62, 1.61, 1.63, 1.83, 2.13, 2.29, 2.44], "Zn44–Zn53": [2.96, 2.98, 3.0, 3.0, 2.93, 2.69, 2.51], "Zn44–H271": [2.37, 2.43, 2.45, 2.26, 2.25, 2.42, 2.6], "Zn53–H271": [1.8, 1.74, 1.72, 1.94, 2.31, 2.62, 2.94], "O83–H271": [2.41, 2.32, 1.98, 1.36, 0.99, 0.97, 0.98]}}}, "hydrogen's_vibrations_in_r²SCAN": {"moving_atoms_with_all_others_held": ["H271"], "harmonic_modes_per_cm": {"start": [611, 942, 1669], "top": ["1145i", 919, 1252], "end": [832, 1002, 3390]}, "zero_point_energy_to_add_eV": {"barrier": {"H": -0.065, "D": -0.046}, "reverse_barrier": {"H": -0.189, "D": -0.134}, "reaction_energy": {"H": 0.124, "D": 0.088}}}, "rates": {"about": "Estimates as (kT/h) exp(−barrier/kT), with any zero-point term above, and with no entropy or tunnelling. They are for atoms that already lie as at that end, so the supply of a reactant isn't in them. A barrier under 0.15 eV has none, nor has a path with no top between its ends, or an end that is held or that lies over a dip. The isotope ratio is from the harmonic partition functions of the modes above. An error of 0.1 eV is a factor of 18 at 125 °C, and of 6 at 400 °C.", "forward at 125 °C": {"log10_per_second": {"HSE06": 2.0, "HISS": -0.9, "r²SCAN": 2.3}, "spread_in_decades": 3.2, "rate_over_that_with_D_for_every_moving_H": 1.9}, "forward at 400 °C": {"log10_per_second": {"HSE06": 6.7, "HISS": 4.9, "r²SCAN": 6.9}, "spread_in_decades": 2.0, "rate_over_that_with_D_for_every_moving_H": 1.6}, "reverse at 125 °C": {"log10_per_second": {"HSE06": 3.7, "HISS": 3.4, "r²SCAN": 5.2}, "spread_in_decades": 1.8, "rate_over_that_with_D_for_every_moving_H": 5.2}, "reverse at 400 °C": {"log10_per_second": {"HSE06": 7.7, "HISS": 7.5, "r²SCAN": 8.6}, "spread_in_decades": 1.1, "rate_over_that_with_D_for_every_moving_H": 2.7}}, "electrons_in_HSE06": {"gap of amorphous InGa₃Zn₂O₈, eV": 2.86, "start": {"iao_charges": {"H271": -0.3, "Ga12": 0.97, "Zn53": 1.52, "Zn44": 1.5, "O83": -0.97}}, "top": {"iao_charges": {"H271": 0.04, "Ga12": 0.67, "Zn53": 1.43, "Zn44": 1.5, "O83": -0.9}, "localised orbitals over the valence edge of amorphous InGa₃Zn₂O₈": [{"eV": 0.35, "spin": "both", "filling": 1.0, "largest_shares": {"O83": 0.19, "H271": 0.19, "Ga12": 0.12, "Zn53": 0.09}}, {"eV": 5.35, "spin": "both", "filling": 0.0, "largest_shares": {"Zn44": 0.08, "Zn53": 0.05, "Ga12": 0.04, "H271": 0.03}}]}, "end": {"iao_charges": {"H271": 0.37, "Ga12": 0.39, "Zn53": 1.37, "Zn44": 1.42, "O83": -0.82}, "localised orbitals over the valence edge of amorphous InGa₃Zn₂O₈": [{"eV": 0.47, "spin": "both", "filling": 1.0, "largest_shares": {"Ga12": 0.21, "Zn53": 0.15, "Zn44": 0.11, "O81": 0.1}}, {"eV": 4.79, "spin": "both", "filling": 0.0, "largest_shares": {"Zn44": 0.14, "Ga12": 0.06, "O193": 0.03, "Zn53": 0.03}}]}}, "ends_in_HSE06": {"start": [{"atom": "H271", "bonds_angstrom": {"Ga12": 1.621, "Zn53": 1.837}, "bond_angles_degrees": [136.7]}, {"atom": "Ga12", "bonds_angstrom": {"H271": 1.621, "O103": 1.847, "O268": 1.869, "O119": 1.884}, "bond_angles_degrees": [95.1, 107.0, 107.0, 109.7, 114.4, 121.5]}, {"atom": "Zn53", "bonds_angstrom": {"H271": 1.837, "O218": 1.969, "O129": 2.014, "O81": 2.02, "O253": 2.087}}, {"atom": "Zn44", "bonds_angstrom": {"O193": 1.858, "O83": 1.875, "O253": 2.128}, "bond_angles_degrees": [81.2, 96.9, 172.5]}, {"atom": "O83", "bonds_angstrom": {"Al168": 1.767, "Zn44": 1.875, "Ga8": 1.951}, "bond_angles_degrees": [98.2, 115.7, 127.8]}], "end": [{"atom": "H271", "bonds_angstrom": {"O83": 0.971}}, {"atom": "Ga12", "bonds_angstrom": {"O268": 1.894, "O103": 1.931, "O119": 1.999, "Zn53": 2.67}, "bond_angles_degrees": [85.8, 98.8, 104.0, 108.8, 114.3, 141.9]}, {"atom": "Zn53", "bonds_angstrom": {"O81": 2.014, "O218": 2.028, "O129": 2.091, "O253": 2.292, "Zn44": 2.56, "Ga12": 2.67}}, {"atom": "Zn44", "bonds_angstrom": {"O193": 1.925, "O253": 2.082, "O83": 2.124, "Zn53": 2.56}, "bond_angles_degrees": [58.1, 82.6, 86.5, 93.9, 119.1, 147.4]}, {"atom": "O83", "bonds_angstrom": {"H271": 0.971, "Al168": 1.844, "Zn44": 2.124, "Ga8": 2.29}, "bond_angles_degrees": [90.0, 102.2, 103.9, 105.6, 117.6, 134.4]}]}, "near_atoms_in_HSE06_angstrom": {"start": {"H271": [0.54, -0.45, -0.83], "O83": [0.01, 0.84, 1.14], "Ga12": [0.11, -1.95, -0.41], "Zn53": [-0.06, 0.84, -2.0], "Zn44": [1.68, 1.24, 0.38], "O119": [-1.41, -1.89, 0.69], "O253": [0.47, 2.49, -0.84], "Ga8": [-0.98, 2.36, 0.41], "Al168": [0.05, 0.27, 2.81], "O268": [1.5, -2.66, 0.61], "O259": [1.42, -0.89, 2.76], "O117": [-2.72, 1.79, 0.48], "O81": [0.15, -0.79, -3.18], "Ga7": [-3.18, -1.09, 0.54], "O103": [0.1, -3.33, -1.64], "O129": [1.16, 1.5, -3.46], "O193": [3.33, 1.83, -0.25], "O225": [-3.29, -0.19, 2.14], "O133": [-1.27, -0.55, 3.69], "O204": [-0.59, 3.55, 1.7], "O61": [0.35, 1.75, 3.69], "Ga10": [1.9, -0.45, -3.71], "O104": [3.37, -0.56, -2.56], "Ga3": [2.41, -3.83, -0.58], "O101": [3.52, 2.15, 2.77], "Ga11": [4.24, 2.66, 1.09], "O250": [0.96, 0.0, 5.3]}, "top, those over 0.1 Å from the start": {"H271": [0.0, 0.0, 0.0], "Ga12": [0.07, -1.78, -0.45], "Zn53": [-0.09, 0.61, -1.87], "Zn44": [1.71, 1.42, 0.39], "Ga8": [-1.04, 2.49, 0.3], "O268": [1.44, -2.54, 0.62], "O81": [0.18, -0.89, -3.17], "O103": [0.26, -3.29, -1.58], "O129": [1.16, 1.42, -3.36], "Ga3": [2.23, -3.72, -0.66]}, "end, those over 0.1 Å from the start": {"H271": [-0.7, 0.04, 0.95], "O83": [-0.17, 0.77, 1.31], "Ga12": [0.26, -1.67, -0.52], "Zn53": [-0.07, 0.59, -1.91], "Zn44": [1.54, 0.92, 0.06], "O119": [-1.38, -1.77, 0.63], "Ga8": [-1.08, 2.6, 0.29], "Al168": [0.11, 0.28, 3.07], "O268": [1.47, -2.54, 0.64], "O81": [0.16, -0.89, -3.25], "O103": [0.36, -3.26, -1.6], "O129": [1.16, 1.42, -3.38], "O193": [3.25, 1.74, -0.26], "O61": [0.37, 1.86, 3.7], "Ga3": [2.25, -3.74, -0.66], "Ga11": [4.15, 2.61, 1.07], "O250": [0.86, 0.04, 5.17]}}, "run_times": ["r²SCAN relaxation in our DFT code (270 atoms): 85 s on 16 vCPUs (AMD EPYC).", "r²SCAN single point with a search for lower states in our DFT code, 4 runs (270 atoms): 137 to 267 s each on 16 vCPUs (AMD EPYC).", "sketches of the reaction's routes from a model of springs: 5 s on 2 vCPUs (AMD EPYC).", "searches for saddles and their ends with a learned potential, and not DFT (270 atoms): 26 s on one shared H100.", "r²SCAN single point in our DFT code, 4 runs (270 atoms): 61 to 82 s each on 16 vCPUs (AMD EPYC).", "r²SCAN relaxation of a reaction's end in our DFT code, 6 runs (270 atoms): 106 to 168 s each on 16 vCPUs (AMD EPYC, Intel Xeon).", "r²SCAN elastic band in our DFT code (270 atoms): 786 s on 16 vCPUs (AMD EPYC).", "HSE06 relaxation in our DFT code (270 atoms): 25 s on one H200.", "HSE06 single point with a search for lower states in our DFT code (270 atoms): 588 s on 32 vCPUs (AMD EPYC).", "HSE06 relaxation of a reaction's end in our DFT code (270 atoms): 19 s on one H200.", "HSE06 relaxation of a reaction's end in our DFT code (270 atoms): 26 s on one H100.", "HSE06 elastic band in our DFT code (270 atoms): 100 s on one H100.", "HSE06 single point with a search for lower states in our DFT code, 3 runs (270 atoms): 37 to 41 s each on one H100.", "HISS single point with a search for lower states in our DFT code (270 atoms): 81 s on one H100.", "HISS single point with a search for lower states in our DFT code (270 atoms): 559 s on 32 vCPUs (AMD EPYC).", "HISS single point with a search for lower states in our DFT code, 2 runs (270 atoms): 65 to 78 s each on one H200.", "r²SCAN displacements of hydrogen in our DFT code, 3 runs (270 atoms): 205 to 248 s each on 16 vCPUs (AMD EPYC, Intel Xeon)."]}